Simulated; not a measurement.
{"formula": "CaLa2Pd", "space_group": "Pnma", "property": "electric field gradients and quadrupole couplings", "method": {"name": "r²SCAN", "program": "our DFT code", "known_error": "In our tests on 74 crystals, none a known magnet or with a U, 83 quadrupole couplings lay typically 10% from the measured ones, but small ones can be far off, and in four salts with nearly degenerate d orbitals Fe's Mössbauer splittings were mostly 1.6 to 3 times too large."}, "notes": ["The gradients are for atoms at rest. Vzz is the tensor's principal value of largest size. A coupling is the size of eQVzz/h, for the isotope's tabulated quadrupole moment Q (Stone, IAEA, INDC(NDS)-0833, 2021).", "The gradient at Pd is what is left of large parts that cancel. In our repeats of gradients over 0.3 × 10²¹ V/m² that passed our other checks, our DFT code's and VASP's sizes differed by over a quarter at 3 of 36 sites of Pd and 12 of 55 of Pt.", "The gradients are those of the magnetic state, whose order, uneven filling of the orbitals or slight distortion can give a site a gradient or an asymmetry that the structure's symmetry forbids. Where it makes a site's atoms differ, the largest is given. An NQR line leaves out the hyperfine field of that order, which would split it."], "caution": "Some of these results are doubtful; see the notes after them.", "values": {"sites": {"Ca": {"Vzz_1e21_V_per_m2": -1.7, "asymmetry": 0.14, "isotope": "43Ca", "quadrupole_coupling_size_MHz": 1.68, "highest_NQR_line_MHz": 0.359}, "La": {"Vzz_1e21_V_per_m2": -4.5, "asymmetry": 1.0, "isotope": "139La", "quadrupole_coupling_size_MHz": 22.4, "highest_NQR_line_MHz": 4.29}, "Pd": {"Vzz_1e21_V_per_m2": 10.6, "asymmetry": 0.56, "isotope": "105Pd", "quadrupole_coupling_size_MHz": 170, "highest_NQR_line_MHz": 48.2}}}, "structure": {"cell": {"a": 7.487, "b": 10.518, "c": 6.62}, "sites": [["Ca", "4c", 0.0373, 0.25, 0.1524], ["La", "8d", 0.1663, 0.0645, 0.6741], ["Pd", "4c", 0.3812, 0.25, 0.9113]], "relaxed_in": "r²SCAN", "starting_structure": "a calculated one from the Alexandria database"}, "ground_state": {"method": "r²SCAN", "program": "our DFT code", "energy_above_hull_meV_per_atom": 27, "magnetic_order": "ferromagnetic", "kind_of_order_is_decided_in_this_method": false}, "notes_on_the_results": {"notes": ["At Ca and Pd, a coarser mesh of k-points may change the gradient by up to a quarter, or by 0.04 × 10²¹ V/m² where it is small.", "Where the asymmetry is near 1, Vzz's sign and axis say little.", "The remaining notes are on the crystal's structure and ground state.", "The magnetic order is undecided, since a rougher run with opposed spins, which are slight within the atomic spheres, ended near or below parallel spins and wasn't followed up. DFT often gives a metal weak moments that the real one lacks, so this one's may not be real."]}, "run_times": {"this_property": ["Our DFT code, r²SCAN single point with electric field gradients, 2 runs (16 atoms, spin-polarised): 71 s (180 k-points) and 2.0 min (392 k-points) on 16 vCPUs (AMD EPYC)."]}}